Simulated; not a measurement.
{"formula": "GeO2", "space_group": "P4_2/mnm", "property": "point defect", "of": {"defect": "O vacancy"}, "method": {"name": "DD-RSH-CAM supercell at one k-point, with the atoms relaxed from where r²SCAN left them after a search in PBEsol, and corrected for its size, with r²SCAN's changes of energy in a larger supercell of 234 atoms", "program": "VASP 6.6.1, with our DFT code for the band gap and the permittivities, and pydefect 0.10.1 for the correction", "known_error": "Seven anion vacancies' levels were 0.2 eV from measured ones on average; those tests had no larger supercell and no relaxation in the hybrid."}, "notes": ["Charges from +2 to 0 were calculated, in a supercell of 96 atoms whose images lie 10.5 Å apart. There, at one mean-value k-point, away from Γ, VASP relaxed seven defect structures with PBEsol, and then, with r²SCAN, the best at each charge that the defect held. A relaxation stops, often at its first step in the second functional, once it is predicted to gain under 4 meV more in the first or 8 meV in the second, and that gain is counted. One that runs out of steps may have up to 50 meV left. The size correction (after Kumagai and Oba) uses a static permittivity of 10.4 to 14.1 by axis.", "In our tests on nine oxides of Zn, Cd or main-group metals, DD-RSH-CAM's gap was always wider than the measured one, by 0.7 eV on average. So this gap may be too wide, and levels may lie nearer one edge or both than is given.", "The remaining notes are on the crystal's structure and ground state.", "The gap in r²SCAN is typically 20 to 30% too narrow, by our tests."], "caution": "Some of these results are doubtful; see the notes after them.", "values": {"host_band_gap_eV": 5.2, "stable_charges": [2, 0], "further_charges_may_be_stable": true, "transition_levels": [{"charges": "+2/0", "above_valence_band_eV": 3.75, "below_conduction_band_eV": 1.45}]}, "structure": {"cell": {"a": 4.411, "c": 2.87}, "sites": [["Ge", "2a", 0, 0, 0], ["O", "4f", 0.306, 0.306, 0]], "relaxed_in": "r²SCAN", "starting_structure": "a measured one from the Crystallography Open Database"}, "ground_state": {"method": "r²SCAN", "program": "our DFT code", "energy_above_hull_meV_per_atom": 0, "magnetic_order": "none"}, "notes_on_the_results": {"notes": ["VASP then relaxed the perfect cell and three of the defect's structures in DD-RSH-CAM, on the same lattice. The perfect cell's atoms moved by up to 0.01 Å, which gained 0.09 eV, and the defect's structures were given the same moves beforehand. The valence-band top is the perfect cell's highest level, moved by r²SCAN's step from its k-point to the true top. The gap of 5.20 eV is DD-RSH-CAM's by our DFT code on r²SCAN's structure, plus the 0.07 eV by which relaxing widened it at the cell's k-point. DD-RSH-CAM's share of exact exchange falls from 100% at short range to 25% at long range, which is the inverse of the crystal's electronic permittivity, and is half way between at 0.3 Å.", "With r²SCAN, VASP also relaxed the states that are stable or nearly so in a larger supercell, of 234 atoms whose images lie 13.5 Å apart, and corrected them likewise. That changed their energies by −0.09 eV at +2, −0.06 eV at +1 and −0.07 eV at 0. DD-RSH-CAM wasn't run in that cell, and its energies at those charges are given the same changes.", "As the Fermi level rises through the gap, the defect's charge goes from +2 to 0. (+2/0) lies 3.75 eV above the valence-band top and 1.45 eV below the conduction-band bottom. It takes more than one electron at once, but there the charge +1 lies 0.10 eV higher, so near that a negative U isn't shown. No negative state was found to be stable in the gap.", "Counting from the valence-band top, the study from r²SCAN's energies, in HSE06's gap of 3.7 eV, has (+2/0) at 2.47 eV. That puts (+2/0) 1.26 eV below HSE06's conduction-band bottom.", "At a charge of +2, its 3 nearest Ge (at first 1.87 to 1.92 Å away) move about 0.25 Å outwards. At a charge of 0, its 3 nearest Ge (at first 1.87 to 1.92 Å away) move by up to 0.2 Å outwards and 0.1 Å inwards.", "The defect's own relaxation in DD-RSH-CAM gained 0.05 eV at +2, 0.03 eV at +1 and 0.05 eV at 0.", "The following capture's numbers are only for information, and aren't settled, since one of its two states isn't counted as stable. At a charge of 0 the defect can capture a hole from the valence-band top, which frees 3.66 eV. The atoms then move, by 2.5 amu^½ Å in mass-weighted distance, and give 1.52 eV to phonons, so the emission peaks at 2.14 eV. Of that relaxation, 0.38 eV is the correction for the cell's size, mostly for the ions' polarisation beyond it. The motion and its forces are only those within the cell. By the forces that set off that motion, the phonons' mean energy is 67 meV, and so the Huang–Rhys factor is 23. That makes the band 0.75 eV wide at half its height in the cold, and 0.81 eV at 300 K. The two states' parabolas cross 0.75 eV up, which is the classical barrier to capture without light. Any error in DD-RSH-CAM's gap passes into these energies. This capture is at the level (+1/0), 3.66 eV above the valence-band top and 1.55 eV below the conduction-band bottom. That isn't among the levels above, since the state at a charge of +1 misses being stable by 0.10 eV where it comes nearest. In that state, with one unpaired electron and 49% of the atoms' spin on two Ge and one O, its 3 nearest Ge (at first 1.87 to 1.92 Å away) move about 0.15 Å outwards.", "No run was made at a negative charge, since the search stops where PBEsol shows no level of the defect's own for more electrons, so such a state isn't ruled out."]}, "run_times": {"this_property": ["Our DFT code, r²SCAN DFPT permittivity and Born charges with their ground state (6 atoms, 250 k-points, 250-point k-mesh for the density and further k-points of its own for the field's response): 16 s on 4 vCPUs (Intel Xeon).", "Our DFT code, RPA@r²SCAN dielectric matrix at one q-point with its ground state (6 atoms, 8 k-points, 501 empty bands, 150 eV screening cutoff): 3 s on 4 vCPUs (AMD EPYC).", "Our DFT code, DD-RSH-CAM single point (6 atoms, 200 k-points): 9 s on 16 vCPUs (AMD EPYC).", "Our DFT code, r²SCAN single point (6 atoms, 160 k-points): 4 s on 4 vCPUs (AMD EPYC).", "Our DFT code, HSE06 single point (6 atoms, 200 k-points): 10 s on 16 vCPUs (AMD EPYC).", "Our DFT code, r²SCAN single point with band energies (6 atoms, 490 k-points, bands at 4 k-points): 6 s on 4 vCPUs (AMD EPYC).", "Our DFT code, r²SCAN DFPT Γ-point phonons, permittivity and Born charges with their ground state (6 atoms, 250 k-points, 250-point k-mesh for the density and further k-points of its own for the field's response): 24 s on 4 vCPUs (AMD EPYC).", "pydefect, finite-size charge corrections, 12 runs: 2 to 3 s each on 4 vCPUs, summing to 26 s.", "Its runs, timed or not, include those on the perfect crystal, and the semilocal search for the defect's structures."]}}